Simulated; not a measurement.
{"material": "amorphous SiO₂/largely crystalline HfO₂ with an oxide layer of 75% Rb and 25% Mg", "family": "dipole layers between amorphous silica and largely crystalline hafnia", "design": {"dopant": "Rb", "codopant": "Mg", "share": 25}, "added_cations_1e14_per_cm2": {"Mg": 1.81, "Rb": 5.44}, "method": "Learned potentials made this structure. NEP89 quenched the two films, and PET-MAD relaxed them, and then, with every mass set to 25 u, melted the middle of the stack at 5000 K, held it at 3200 K for 4.5 ps, cooled it to 1400 K in 9 ps and then to 100 K, and relaxed it. r²SCAN at 500 eV (PAW, Γ point, dipole correction) then relaxed it for up to 12 steps, towards 0.12 eV/Å. Atoms tagged 0 stayed where the potentials put them, and those tagged 2 moved as one body. The undoped stacks' and crystalline oxides' values were calculated beforehand in the DFT code, with the same PAW files. A threshold shift is the vacuum step of a blank, which is the same stack with a layer of HfO₂, less this stack's.", "check_against_measurements": "This method missed its check: for six elements, differences between mean shifts were 0.32 V off, where 0.25 was allowed and predicting no change gives 0.44. That supports a large change's direction, and not its size. The other quantities are unchecked. No measured shift was compared for Rb.", "limits": "There is no silicon channel, gate metal or fixed charge, and the layer was put at the interface by hand. The potentials have no explicit long-range electrostatics. PET-MAD's energies favour large dipoles more than r²SCAN's do, so it probably exaggerates differences between layers. The slab's free faces can set its gap. The melt's height is fixed by an assumed volume for each oxide, which the added thickness mostly repeats.", "note": "This is one small glass. Its step scatters from glass to glass by 0.6 to 1.2 V, depending on the layer, so only the mean of many is a prediction. A state's shares are as the DFT code divides it among the atoms, and another division would give other shares.", "zero_of_the_shifts": "The blank only adds HfO₂ to HfO₂, which should shift nothing, yet its vacuum step lies 0.26 ± 0.05 V from that of the stack with no layer, for an unknown cause. So the zero of these shifts is unsure by about that much, and those from the blank were mostly more negative than the measured ones.", "threshold_shift_of_all_cells_V": {"mean": -1.719, "standard_error": 0.12, "cells": 122, "mean_from_the_stack_with_no_layer": -1.463}, "r2SCAN": {"vacuum_step_hafnia_less_silica_eV": 1.887, "slab_gap_eV": 2.088, "highest_filled_state_shares": {"Si": 0.0, "O": 0.94, "Hf": 0.05, "Rb": 0.0, "Mg": 0.0}, "lowest_empty_state_shares": {"Si": 0.31, "O": 0.67, "Hf": 0.0, "Rb": 0.01, "Mg": 0.01}, "threshold_shift_V": -3.415, "largest_force_left_eV_per_angstrom": 0.041, "dopants": {"Mg": {"effective_coordination_number": 3.48, "oxygen_bond_angstrom": 1.957, "share_of_its_oxygens_on_Si": 0.57, "share_of_its_oxygens_on_Hf": 0.43}, "Rb": {"effective_coordination_number": 5.44, "oxygen_bond_angstrom": 2.87, "share_of_its_oxygens_on_Si": 0.59, "share_of_its_oxygens_on_Hf": 0.45}}, "Si_O_Si_bridges": 45, "oxygens_on_one_Si": 6, "O_O_bonds": 0}, "structure_from_the_learned_potentials": {"cell_angstrom": [10.5, 10.5, 29.0], "elements": "Si O O O O O O O O O Si O Si O O Si Si Si O O O O Si O O O O O Si O O Si O O O Si Si O O O O O O O O Si O Si O O Si Si Si O Si Si Si Si O O Si O O Si O O O Si O O Si O O O Hf Hf Hf O O Hf Hf O O O O Hf O O O Hf O O Hf O O O Hf O O Hf Hf Hf O Hf O O O O Hf O Hf O O O Hf Hf O O O O Hf O Hf O Hf O O O O Hf O O O O O O O Hf O O O O Hf Hf O Rb Rb O O O O Rb Rb Rb Mg Rb Mg", "tags": "1011111110001011000010010010010011111100010010001011111110001100110001112112111111112222111212121212212112212222211121222121221212221121112112221111111111111", "positions_angstrom": [[6.673, 4.328, 11.41], [1.604, 3.578, 8.563], [9.116, 1.545, 9.54], [4.508, 3.968, 14.832], [7.644, 5.532, 11.9], [8.01, 9.717, 9.797], [7.154, 0.222, 12.148], [6.012, 4.653, 9.962], [5.429, 9.484, 10.555], [5.848, 6.997, 8.926], [1.526, 3.075, 7.03], [8.261, 9.441, 5.299], [8.304, 0.842, 13.2], [1.726, 1.472, 6.964], [9.82, 7.057, 11.904], [0.674, 7.968, 11.92], [8.939, 3.014, 5.945], [4.393, 4.19, 6.972], [9.164, 0.213, 7.422], [5.529, 4.785, 5.913], [2.854, 10.257, 10.063], [5.599, 0.946, 6.127], [9.341, 0.075, 5.804], [0.722, 8.885, 13.236], [7.541, 5.536, 7.483], [2.897, 3.779, 6.366], [7.559, 3.02, 11.112], [0.413, 10.182, 5.542], [8.28, 0.438, 8.742], [2.029, 7.106, 12.118], [4.138, 5.215, 8.205], [7.196, 8.347, 5.931], [10.012, 3.735, 10.474], [7.379, 8.114, 11.742], [1.661, 2.372, 10.924], [0.105, 9.954, 14.385], [1.88, 9.1, 9.334], [3.515, 2.239, 13.083], [1.435, 9.415, 7.782], [3.192, 10.084, 5.894], [8.231, 4.339, 5.242], [9.049, 10.036, 13.823], [5.116, 2.912, 7.668], [6.744, 0.899, 8.457], [8.39, 6.773, 9.679], [7.1, 5.345, 5.923], [7.702, 2.66, 6.968], [7.386, 6.855, 8.427], [3.218, 8.091, 9.235], [7.171, 6.848, 5.243], [1.125, 3.617, 10.127], [4.942, 5.772, 9.473], [9.054, 2.484, 10.837], [9.4, 1.641, 12.189], [4.191, 9.394, 9.538], [8.333, 6.87, 11.295], [7.0, 9.537, 11.063], [1.708, 10.411, 6.526], [7.702, 8.119, 7.46], [9.097, 1.572, 5.153], [2.729, 5.759, 11.578], [3.071, 4.842, 12.844], [4.488, 10.1, 8.123], [6.295, 1.896, 7.266], [0.752, 8.677, 10.414], [0.944, 0.795, 14.129], [5.653, 8.899, 5.949], [4.717, 10.113, 6.514], [10.487, 3.394, 6.456], [1.691, 5.069, 10.58], [4.154, 3.675, 13.33], [4.094, 6.13, 10.784], [4.668, 5.989, 23.847], [1.324, 3.945, 18.076], [5.095, 6.128, 18.409], [6.107, 9.492, 22.32], [10.45, 2.466, 18.288], [6.474, 0.508, 18.252], [1.184, 5.989, 20.234], [7.87, 0.678, 19.591], [2.31, 7.676, 19.668], [5.106, 6.204, 16.411], [4.217, 4.149, 18.162], [1.09, 7.919, 18.05], [2.227, 5.991, 23.796], [0.857, 2.491, 22.315], [9.919, 9.491, 23.847], [4.992, 0.742, 22.029], [6.319, 6.004, 20.238], [5.162, 2.344, 18.475], [6.471, 7.846, 18.269], [10.241, 7.741, 22.032], [5.059, 9.467, 18.753], [4.993, 7.74, 22.033], [3.877, 7.907, 18.163], [10.243, 4.242, 22.031], [0.076, 9.629, 18.115], [2.227, 2.491, 23.788], [8.938, 9.253, 19.366], [8.773, 4.24, 23.424], [6.11, 2.491, 22.325], [6.092, 4.515, 16.003], [9.919, 5.99, 23.846], [7.751, 7.664, 19.791], [6.462, 9.5, 20.272], [4.992, 4.24, 22.032], [2.268, 0.739, 21.833], [7.577, 5.22, 15.091], [0.858, 5.992, 22.321], [2.227, 9.495, 23.793], [3.52, 4.238, 23.421], [7.478, 2.494, 23.803], [7.52, 4.236, 21.84], [5.498, 3.917, 12.398], [2.499, 4.249, 19.653], [7.734, 4.39, 19.736], [7.52, 0.746, 21.84], [1.069, 2.409, 20.207], [7.519, 7.741, 21.839], [4.668, 9.49, 23.844], [3.521, 0.739, 23.418], [6.788, 4.772, 18.038], [6.107, 5.99, 22.322], [6.195, 2.58, 16.724], [3.522, 7.739, 23.422], [7.477, 9.494, 23.793], [6.396, 2.504, 20.081], [2.27, 4.242, 21.834], [3.618, 9.507, 20.124], [8.772, 7.74, 23.423], [9.921, 2.489, 23.844], [10.241, 0.74, 22.029], [3.583, 6.014, 19.768], [8.86, 2.675, 19.565], [4.668, 2.488, 23.847], [3.596, 2.464, 19.929], [1.051, 9.57, 20.081], [2.498, 0.759, 19.748], [7.478, 5.992, 23.795], [9.551, 3.075, 16.663], [8.847, 6.025, 19.524], [2.27, 7.74, 21.838], [0.857, 9.491, 22.319], [8.773, 0.74, 23.423], [3.974, 0.657, 18.148], [2.693, 7.442, 15.688], [9.589, 3.996, 14.04], [0.091, 9.405, 15.904], [7.806, 1.752, 14.376], [1.235, 0.799, 18.068], [9.116, 0.738, 17.888], [4.459, 2.04, 10.365], [10.0, 5.814, 17.067], [7.14, 7.917, 15.304], [8.02, 1.861, 16.366], [2.681, 2.135, 15.977], [1.811, 1.53, 12.605]]}, "structure_after_r2SCAN": {"cell_angstrom": [10.5, 10.5, 29.0], "elements": "Si O O O O O O O O O Si O Si O O Si Si Si O O O O Si O O O O O Si O O Si O O O Si Si O O O O O O O O Si O Si O O Si Si Si O Si Si Si Si O O Si O O Si O O O Si O O Si O O O Hf Hf Hf O O Hf Hf O O O O Hf O O O Hf O O Hf O O O Hf O O Hf Hf Hf O Hf O O O O Hf O Hf O O O Hf Hf O O O O Hf O Hf O Hf O O O O Hf O O O O O O O Hf O O O O Hf Hf O Rb Rb O O O O Rb Rb Rb Mg Rb Mg", "tags": "1011111110001011000010010010010011111100010010001011111110001100110001112112111111112222111212121212212112212222211121222121221212221121112112221111111111111", "positions_angstrom": [[6.74, 4.335, 11.346], [1.604, 3.578, 8.563], [9.142, 1.564, 9.477], [4.674, 4.136, 14.791], [7.738, 5.51, 11.814], [8.024, 9.724, 9.793], [7.16, 0.227, 12.142], [6.058, 4.652, 9.898], [5.446, 9.488, 10.546], [5.848, 6.997, 8.926], [1.526, 3.075, 7.03], [8.261, 9.441, 5.299], [8.364, 0.841, 13.163], [1.726, 1.472, 6.964], [9.859, 7.102, 11.882], [0.716, 8.007, 11.915], [8.939, 3.014, 5.945], [4.393, 4.19, 6.972], [9.164, 0.213, 7.422], [5.529, 4.785, 5.913], [2.874, 10.275, 10.053], [5.599, 0.946, 6.127], [9.341, 0.075, 5.804], [0.831, 8.904, 13.228], [7.541, 5.536, 7.483], [2.897, 3.779, 6.366], [7.58, 3.008, 11.014], [0.413, 10.182, 5.542], [8.28, 0.438, 8.742], [2.06, 7.125, 12.045], [4.138, 5.215, 8.205], [7.196, 8.347, 5.931], [10.074, 3.717, 10.472], [7.383, 8.097, 11.703], [1.76, 2.357, 10.904], [0.169, 10.011, 14.327], [1.891, 9.119, 9.338], [3.646, 2.31, 13.09], [1.435, 9.415, 7.782], [3.192, 10.084, 5.894], [8.231, 4.339, 5.242], [9.141, 10.015, 13.669], [5.116, 2.912, 7.668], [6.744, 0.899, 8.457], [8.427, 6.802, 9.646], [7.1, 5.345, 5.923], [7.702, 2.66, 6.968], [7.386, 6.855, 8.427], [3.22, 8.101, 9.232], [7.171, 6.848, 5.243], [1.182, 3.602, 10.139], [4.962, 5.759, 9.467], [9.086, 2.481, 10.794], [9.419, 1.627, 12.116], [4.2, 9.394, 9.541], [8.381, 6.884, 11.274], [7.02, 9.537, 11.069], [1.708, 10.411, 6.526], [7.702, 8.119, 7.46], [9.097, 1.572, 5.153], [2.769, 5.768, 11.573], [3.12, 4.875, 12.843], [4.488, 10.1, 8.123], [6.295, 1.896, 7.266], [0.754, 8.719, 10.404], [0.99, 0.855, 14.048], [5.653, 8.899, 5.949], [4.717, 10.113, 6.514], [10.487, 3.394, 6.456], [1.751, 5.05, 10.574], [4.265, 3.761, 13.334], [4.131, 6.135, 10.771], [4.864, 6.315, 23.697], [1.546, 4.244, 17.897], [5.312, 6.458, 18.258], [6.303, 9.818, 22.17], [10.657, 2.763, 18.151], [6.692, 0.824, 18.097], [1.4, 6.297, 20.063], [8.048, 0.998, 19.48], [2.526, 7.976, 19.534], [5.314, 6.502, 16.235], [4.451, 4.475, 18.016], [1.297, 8.211, 17.928], [2.422, 6.317, 23.646], [1.052, 2.817, 22.165], [10.115, 9.817, 23.696], [5.188, 1.068, 21.879], [6.516, 6.33, 20.072], [5.355, 2.658, 18.346], [6.688, 8.17, 18.108], [10.437, 8.067, 21.882], [5.255, 9.791, 18.607], [5.189, 8.066, 21.883], [4.092, 8.222, 18.004], [10.438, 4.568, 21.881], [0.264, 9.907, 18.065], [2.422, 2.817, 23.638], [9.129, 9.559, 19.277], [8.969, 4.565, 23.274], [6.306, 2.817, 22.175], [6.31, 4.808, 15.885], [10.115, 6.316, 23.696], [7.944, 7.979, 19.661], [6.655, 9.826, 20.115], [5.188, 4.566, 21.882], [2.464, 1.064, 21.683], [7.751, 5.463, 14.857], [1.054, 6.318, 22.17], [2.422, 9.82, 23.643], [3.716, 4.564, 23.271], [7.673, 2.82, 23.652], [7.716, 4.562, 21.69], [5.552, 3.969, 12.32], [2.696, 4.577, 19.504], [7.936, 4.725, 19.598], [7.716, 1.072, 21.69], [1.268, 2.729, 20.038], [7.715, 8.066, 21.689], [4.863, 9.816, 23.694], [3.716, 1.065, 23.268], [7.034, 5.132, 17.857], [6.303, 6.316, 22.172], [6.423, 2.892, 16.611], [3.717, 8.065, 23.272], [7.673, 9.82, 23.643], [6.605, 2.819, 19.928], [2.466, 4.568, 21.684], [3.822, 9.83, 19.971], [8.968, 8.066, 23.273], [10.117, 2.815, 23.694], [10.437, 1.066, 21.878], [3.802, 6.332, 19.61], [9.057, 3.03, 19.39], [4.864, 2.814, 23.697], [3.801, 2.785, 19.781], [1.253, 9.894, 19.937], [2.699, 1.082, 19.606], [7.673, 6.318, 23.645], [9.756, 3.312, 16.488], [9.048, 6.351, 19.387], [2.466, 8.066, 21.688], [1.053, 9.817, 22.169], [8.969, 1.066, 23.273], [4.171, 0.977, 17.997], [2.85, 7.528, 15.658], [9.738, 4.067, 13.948], [0.098, 9.515, 15.842], [7.925, 1.753, 14.35], [1.428, 1.084, 17.918], [9.328, 1.032, 17.808], [4.596, 1.994, 10.455], [10.16, 6.112, 16.935], [7.37, 8.192, 15.323], [8.197, 2.07, 16.339], [2.823, 2.347, 15.921], [1.952, 1.59, 12.619]]}, "run_times": ["melt and quench of 2 cells with the learned potential PET-MAD, 64 runs (157 atoms): 2,213 to 6,063 s each on 4 vCPUs (AMD EPYC, Intel Xeon).", "r²SCAN relaxation, 122 runs (157 atoms): 121 to 1,077 s each on 16 vCPUs (AMD EPYC, Intel Xeon).", "HSE06 single point, 4 runs (157 atoms): 434 to 821 s each on 16 vCPUs (AMD EPYC, Intel Xeon)."]}